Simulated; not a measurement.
{"formula": "Li2PaPd5", "space_group": "I4/mmm", "property": "electric field gradients and quadrupole couplings", "method": {"name": "r²SCAN", "program": "our DFT code", "known_error": "In our tests on 74 crystals, 83 quadrupole couplings of various elements lay typically 10% from the measured ones, and within 25% four times in five, though small ones can be far off."}, "notes": ["The gradients are for atoms at rest. Vzz is the tensor's principal value of largest size. A coupling is the size of eQVzz/h, for the isotope's tabulated quadrupole moment Q (Stone, IAEA, INDC(NDS)-0833, 2021). A site's number counts its element's sites in the structure's order.", "Spin–orbit coupling is left out, which can move the gradients at and beside Pa. In our tests it moved some heavy elements' by next to nothing, and Bi's in Bi₂Se₃ by over half.", "The remaining notes are on the crystal's structure and ground state.", "Few compounds of Pa have been made, so a missing competing phase is likelier than usual.", "DFT can miss strong correlation in the 5f bands of protactinium, so the real states at the Fermi level may be quite different."], "caution": "Some of these results are doubtful; see the notes after them.", "structure": {"cell": {"a": 4.142, "c": 14.36}, "sites": [["Li", "4e", 0, 0, 0.2532], ["Pa", "2a", 0, 0, 0], ["Pd", "2b", 0, 0, 0.5], ["Pd", "8g", 0, 0.5, 0.1363]], "relaxed_in": "r²SCAN", "starting_structure": "a calculated one from the Alexandria database"}, "values": {"sites": {"Li": {"Vzz_1e21_V_per_m2": -0.04}, "Pa": {"Vzz_1e21_V_per_m2": null}, "Pd1": {"Vzz_1e21_V_per_m2": -15.7, "asymmetry": 0.0, "isotope": "105Pd", "quadrupole_coupling_size_MHz": 251, "highest_NQR_line_MHz": 75.4}, "Pd2": {"Vzz_1e21_V_per_m2": -10.4, "asymmetry": 0.06, "isotope": "105Pd", "quadrupole_coupling_size_MHz": 166, "highest_NQR_line_MHz": 49.8}}}, "ground_state": {"method": "r²SCAN", "program": "our DFT code", "energy_above_hull_meV_per_atom": 0, "magnetic_order": "none"}, "notes_on_the_results": {"notes": ["In 10²¹ V/m², Vzz comes out as −2.08 (asymmetry 0.00) at Pa. That isn't given as a value, since the f shell may be partly filled, and this calculation can't be relied on for which of its orbitals are filled.", "The gradient at Pd1 and Pd2 is what is left of large parts that cancel. In our repeats of gradients over 0.3 × 10²¹ V/m² that passed our other checks, our DFT code's and VASP's sizes differed by over a quarter at 3 of 36 sites of Pd and 12 of 55 of Pt.", "At Pd1 and Pd2, a coarser mesh of k-points may change the gradient by up to a quarter, or by 0.04 × 10²¹ V/m² where it is small.", "At Li the asymmetry comes out as 0.00, with Vzz along c, and 7Li's coupling and highest NQR line as 0.036 and 0.018 MHz. Only Vzz is given as a value, and it shows only that the gradient is near zero, since in a metal so small a one may be mostly the k-mesh's noise."]}, "run_times": {"this_property": ["Our DFT code, r²SCAN single point with electric field gradients (8 atoms, 3,200 k-points): 20 s on 16 vCPUs (Intel Xeon).", "Our DFT code, r²SCAN single point with electric field gradients (8 atoms, 1,728 k-points): 67 s on 4 vCPUs (Intel Xeon).", "Together these used 9.8 vCPU-minutes."]}}